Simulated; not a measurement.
{"formula": "Hf3O3N2", "space_group": "Cmc2_1", "property": "effective masses", "method": {"name": "r²SCAN without spin–orbit coupling or phonons, as the bare bands' conductivity masses, averaged over each edge's carriers at 300 K", "program": "The DFT code and BoltzTraP2 26.3.1", "known_error": "In our tests against HSE06 with spin–orbit coupling, r²SCAN's mean masses were 8% off for the electrons of 12 semiconductors and 13% off for the holes of nine, which were mostly too light."}, "notes": ["A carrier's mass is the harmonic mean over directions.", "The distance to the next band is the least at one k-point, among the states within 0.1 eV of the edge.", "Coordinates of k are in the reciprocal axes of the conventional cell.", "The remaining notes are on the crystal's structure and ground state.", "The gap in r²SCAN is typically 20 to 30% too narrow, by our tests."], "caution": "Some of these results are doubtful; see the notes after them.", "structure": {"cell": {"a": 3.939, "b": 10.621, "c": 10.708}, "sites": [["Hf", "4a", 0, 0.1362, 0], ["Hf", "4a", 0, 0.1363, 0.3851], ["Hf", "4a", 0, 0.1847, 0.6949], ["O", "4a", 0, 0.0438, 0.5631], ["O", "4a", 0, 0.2455, 0.2066], ["O", "4a", 0, 0.309, 0.8646], ["N", "4a", 0, 0.0475, 0.8316], ["N", "4a", 0, 0.294, 0.5213]], "relaxed_in": "r²SCAN", "starting_structure": "a calculated one from the Alexandria database"}, "values": {"electron_mass_mₑ": 1.6, "electron_masses_by_direction_mₑ": {"along a": 0.8, "along b": 2.5, "along c": 4.0}, "electron_density_of_states_mass_mₑ": 2.9, "effective_density_of_conduction_states_at_300_K_per_cm3": 1.2e+20, "conduction_bottom_at": "zone-boundary point k = (0, 1, 0)", "distance_to_the_next_conduction_band_eV": 0.0, "hole_mass_mₑ": 2.5, "hole_masses_by_direction_mₑ": {"along c": 1.2, "along b": 4.1, "along a": 12}, "hole_density_of_states_mass_mₑ": 5.7, "effective_density_of_valence_states_at_300_K_per_cm3": 3.4e+20, "valence_top_at": "near k = (0.31, 1, 0)", "distance_to_the_next_valence_band_eV": 0.15}, "ground_state": {"method": "r²SCAN", "program": "dft", "energy_above_hull_meV_per_atom": 89, "magnetic_order": "none"}, "notes_on_the_results": {"notes": ["HSE06 puts the valence top near k = (0.21, 1, 0), so the holes' masses may differ from these.", "The remaining notes are on the crystal's structure and ground state.", "The crystal lies 89 meV per atom above another structure of this formula, one from our own calculations in space group Cmc2_1 too but with its atoms arranged differently."]}, "run_times": {"this_property": ["r²SCAN single point with band energies, 5 runs (16 atoms, 48 k-points): from 17 s (bands at 66 k-points) to 70 s (bands at 320 k-points) on 16 vCPUs (AMD EPYC), summing to 3.5 min.", "r²SCAN single point with band energies, 2 runs (16 atoms, 48 k-points): 15 s (bands at 6 k-points) and 17 s (bands at 1 k-point) on 4 vCPUs (AMD EPYC).", "BoltzTraP2, band interpolation and Boltzmann transport (16 atoms, 7 bands, 570 irreducible k-points): 28 s on 4 vCPUs (AMD EPYC).", "Together these used 61 vCPU-minutes."]}}